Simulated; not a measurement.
{"formula": "CrThS3", "space_group": "Pnma", "property": "surface energy and band edges", "of": {"face": "(1 0 0)", "termination": "2 S, with Th at 0.38 Å and S at 0.93 Å beneath it as cut"}, "method": {"name": "r²SCAN on a slab, with HSE06 for the band edges that are marked so", "program": "dft", "known_error": "Magnets with a gap are untested, and on ten faces of other crystals ionisation energies were on average 0.8 eV too low in r²SCAN and 0.4 eV off in HSE06, and up to 1.7 and 1.1 too low."}, "notes": ["The slab was started in the crystal's magnetic order, and no other was tried at the face.", "The moments are sizes, for each element's outermost atoms, however deep those lie. Each is within a sphere whose radius is about 0.4 of its atom's shortest bond, so a change in that bond at the face changes the value by that alone.", "The cut breaks 10.8 Th–S (2.81 to 2.93 Å) and 7.2 Cr–S (2.74 Å) bonds per nm², for the two new faces together.", "The slab's atoms weren't shaken in DFT, so any distortion that orders the orbitals at the face may have been missed. In our tests with a U on six faces whose ions have a choice of orbitals, shaking lowered two surface energies, by 12 and 23%.", "The slab is bare and stoichiometric. A learned potential (PET-OMat) chose its cut and starting positions, from which r²SCAN relaxed it, with its middle held. A reconstruction may have been missed.", "The values leave out spin–orbit coupling.", "The remaining notes are on the crystal's structure and ground state.", "r²SCAN can choose the wrong magnetic order, or give one to a crystal that really has none."], "caution": "The crystal's structure or ground state is in some doubt; see the notes after the results.", "structure": {"cell": {"a": 7.478, "b": 8.921, "c": 6.239}, "sites": [["Cr", "4a", 0, 0, 0], ["Th", "4c", 0.1166, 0.25, 0.452], ["S", "4c", 0.4599, 0.25, 0.6352], ["S", "8d", 0.1673, 0.5567, 0.6757]], "relaxed_in": "r²SCAN", "starting_structure": "a calculated one from the Materials Project", "slab": {"atoms": 80, "thickness_A": 29.9, "surface_cell": {"a": 6.24, "b": 8.92, "gamma": 90.0}}}, "values": {"surface_energy_J_per_m2": 0.8, "ionisation_energy_eV": 4.39, "electron_affinity_eV": 3.76, "ionisation_energy_hse06_eV": 5.12, "electron_affinity_hse06_eV": 3.13, "gap_at_face_eV": 0.62, "tensile_surface_stress_averaged_over_directions_N_per_m": 0.7, "outer_atoms_move_out_from_slab_middle_A": {"S": -0.05}, "moment_within_spheres_of_topmost_atoms_μB": {"Cr": 3.26}, "their_moment_within_spheres_in_the_crystal_μB": {"Cr": 3.26}}, "ground_state": {"method": "r²SCAN", "program": "dft", "energy_above_hull_meV_per_atom": 0, "magnetic_order": "antiferromagnetic"}, "notes_on_the_results": {"notes": ["Another cut of this face gives 0.8 J/m².", "The remaining notes are on the crystal's structure and ground state.", "In its magnetic order, a distortion shifts atoms by up to 0.03 Å, which is averaged out in the structure that is given.", "Without a U, the gap in r²SCAN of a compound with moments on an open d shell can be several times too narrow."]}, "run_times": {"this_property": ["The learned potential PET-OMat, first guess at the structure, which DFT may not use (40 atoms): 13 s on 4 vCPUs (AMD EPYC).", "The learned potential PET-OMat, screening and relaxations of candidate slabs, 5 runs: from 61 s (at most 96 atoms, 1 face) to 6.2 min (at most 200 atoms, 8 faces) on 16 vCPUs (AMD EPYC), summing to 15 min.", "r²SCAN relaxation in a fixed cell, 9 runs (spin-polarised, cell with vacuum): from 96 s (40 atoms, 12 k-points, 7 steps) to 7.1 min (120 atoms, 6 k-points, 6 steps) on 16 vCPUs, summing to 39 min.", "r²SCAN relaxation in a fixed cell (160 atoms, 9 k-points, spin-polarised, cell with vacuum, 6 steps): 14 min on 32 vCPUs (AMD EPYC).", "r²SCAN single point, 22 runs (spin-polarised): from 27 s (40 atoms, 6 k-points, cell with vacuum) to 8.8 min (160 atoms, 9 k-points, cell with vacuum) on 16 vCPUs (AMD EPYC), summing to 49 min.", "r²SCAN single point (120 atoms, 28 k-points, spin-polarised, cell with vacuum): 6.8 min on 32 vCPUs (AMD EPYC).", "r²SCAN single point with band energies, 7 runs (spin-polarised): from 19 s (40 atoms, 18 k-points, bands at 1 k-point) to 19 min (160 atoms, 9 k-points, bands at 14 k-points, cell with vacuum) on 16 vCPUs (AMD EPYC), summing to 52 min.", "HSE06 single point with band energies (40 atoms, 8 k-points, bands at 4 k-points, spin-polarised): 84 s on 32 vCPUs (AMD EPYC).", "HSE06 single point, 4 runs (spin-polarised, cell with vacuum): from 2.6 min (40 atoms, 6 k-points) to 22 min (80 atoms, 4 k-points) on 16 vCPUs (AMD EPYC), summing to 47 min.", "HSE06 single point (80 atoms, 6 k-points, spin-polarised, cell with vacuum): 7.5 min on 32 vCPUs (AMD EPYC).", "Together these used 70 vCPU-hours.", "These runs were for 5 cuts of its faces together."]}}